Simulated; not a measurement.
{"formula": "NiPdPtIn", "space_group": "F-43m", "property": "relaxed structure and formation energy", "method": {"name": "r²SCAN", "program": "our DFT code", "known_error": "On magnetic metals in our tests, it missed measured formation enthalpies by 0.08 eV per atom and volumes by 2% on average. Its competing phases and elements may have used any of our builds. Put on one zero, their energies agreed within 0.13 meV per atom in nine of ten, but about one magnetic run in fifty ended in another state."}, "notes": ["A learned potential took the relaxation's first steps, and DFT finished it. No distortion of lower symmetry was looked for, except any that an order of spins or orbitals brings, so the crystal may be unstable against one.", "The values with spin–orbit coupling rest on a further run, with no atom moved and the spins started along c. All the others leave it out. In our tests on six compounds, our DFT code and VASP differed by 0.01 eV per atom on average in the coupling's effect on the formation energy.", "The hull is built from a list of measured and predicted phases of these elements, in the same method. Most of those were relaxed by a learned potential and then loosely by DFT, which in a few left the potential's cell as it was.", "In our tests the cohesive energies of 22 transition metals missed by 0.4 eV per atom on average, and a compound carries its elements' errors in proportion.", "The states at the Fermi level are averaged over about 0.1 eV.", "Our list of phases has no other structure of this formula, so none was compared.", "r²SCAN can give a metal moments that are too large, or that the real one lacks, and can choose the wrong order."], "caution": "Some of these results are doubtful; see the notes after them.", "structure": {"cell": {"a": 6.242}, "sites": [["Ni", "4a", 0, 0, 0], ["Pd", "4c", 0.25, 0.25, 0.25], ["Pt", "4d", 0.75, 0.75, 0.75], ["In", "4b", 0.5, 0.5, 0.5]], "relaxed_in": "r²SCAN", "before_relaxation": {"source": "a calculated one from the Alexandria database", "space_group": "F-43m", "cell": {"a": 6.298}, "sites": [["Ni", "4a", 0, 0, 0], ["Pd", "4c", 0.25, 0.25, 0.25], ["Pt", "4d", 0.75, 0.75, 0.75], ["In", "4b", 0.5, 0.5, 0.5]]}}, "values": {"formation_energy_eV_per_atom": -0.309, "energy_above_hull_meV_per_atom": 108, "cohesive_energy_eV_per_atom": 4.52, "band_gap_eV": 0.0, "states_at_fermi_level_per_eV_per_atom": 0.61, "unenhanced_sommerfeld_coefficient_mJ_per_K2_per_mol_of_atoms": 1.44, "density_g_per_cm3": 12.97, "volume_Å3_per_atom": 15.2, "magnetic_order": "antiferromagnetic", "kind_of_order_is_decided_in_this_method": true, "net_moment_μB_per_formula_unit": 0.0, "formation_energy_with_spin_orbit_eV_per_atom": -0.294, "band_gap_with_spin_orbit_eV": 0.0, "states_at_fermi_level_with_spin_orbit_per_eV_per_atom": 0.6, "dimensions_of_bonding": 3, "is_polar": false, "nearest_neighbours_Å": {"Ni–Pt": 2.7, "Pd–In": 2.7}, "neighbours": {"Ni": "4 Pt at 2.70 Å, 4 Pd at 2.70 Å and 6 In at 3.12 Å", "Pd": "4 In at 2.70 Å, 4 Ni at 2.70 Å and 6 Pt at 3.12 Å", "Pt": "4 Ni at 2.70 Å, 4 In at 2.70 Å and 6 Pd at 3.12 Å", "In": "4 Pd at 2.70 Å, 4 Pt at 2.70 Å and 6 Ni at 3.12 Å"}, "lowest_mixture_of_other_formulas": [{"formula": "Pd2In", "space_group": "Pnma", "share_of_atoms": 0.375, "formation_energy_eV_per_atom": -0.566, "structure_is_from": "the Materials Project"}, {"formula": "Pt3In2", "space_group": "P6_3/mmc", "share_of_atoms": 0.312, "formation_energy_eV_per_atom": -0.583, "structure_is_from": "the Materials Project"}, {"formula": "Ni3Pt", "space_group": "Pm-3m", "share_of_atoms": 0.25, "formation_energy_eV_per_atom": -0.09, "structure_is_from": "the Materials Project"}, {"formula": "Ni", "share_of_atoms": 0.062}], "energy_above_that_mixture_meV_per_atom": 108}, "notes_on_the_results": {"notes": ["The formation energy is relative to ferromagnetic fcc Ni, fcc Pd (ferromagnetic in r²SCAN, unlike the real metal; the moments lower that metal by about 10 meV per Pd atom), fcc Pt and tetragonal In.", "In its magnetic order, a distortion shifts atoms by up to 0.01 Å, which is averaged out in the structure that is given."]}, "run_times": {"relaxation_and_ground_state": ["The learned potential PET-OMat, first guess at the structure, which DFT may not use (4 atoms): 9 s on 4 vCPUs (Intel Xeon).", "Our DFT code, r²SCAN single point, 7 runs: from 4 s (4 atoms, 9×9×9 k-mesh, light settings) to 37 s (8 atoms, 512 k-points, spin-polarised, light settings) on 4 vCPUs (AMD EPYC), summing to 1.7 min.", "Our DFT code, r²SCAN single point, 2 runs (spin-polarised): 19 s (8 atoms, 1,728 k-points) and 21 s (16 atoms, 256 k-points, light settings) on 16 vCPUs (AMD EPYC).", "Our DFT code, r²SCAN relaxation (4 atoms, 9×9×9 k-mesh, spin-polarised, 4 steps): 15 s on 4 vCPUs (AMD EPYC).", "Our DFT code, r²SCAN relaxation, 3 runs (spin-polarised, 4 steps): from 13 s (8 atoms, 338 k-points) to 21 s (4 atoms, 15×15×15 k-mesh) on 16 vCPUs (AMD EPYC), summing to 51 s.", "Our DFT code, r²SCAN single point with band energies (8 atoms, 1,728 k-points, bands at 180 k-points, spin-polarised): 40 s on 16 vCPUs (AMD EPYC).", "Our DFT code, r²SCAN single point with density of states (8 atoms, 196 k-points, 1,568-point k-mesh for the density of states, spin-polarised): 15 s on 16 vCPUs (AMD EPYC).", "Our DFT code, r²SCAN+SOC single point with density of states (8 atoms, 196 k-points, 1,568-point k-mesh for the density of states): 56 s on 16 vCPUs (AMD EPYC).", "Together these used 62 vCPU-minutes."]}}